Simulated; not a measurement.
{"formula": "CdZn3S4", "space_group": "P-43m", "property": "relaxed structure and formation energy", "method": {"name": "r²SCAN", "program": "dft", "known_error": "On compounds other than oxides and halides in our tests, it missed measured formation enthalpies by 0.06 eV per atom and volumes by 1.6% on average. Its competing phases and elements may have used any of our builds. Put on one zero, their energies agreed within 0.13 meV per atom in nine of ten, but about one magnetic run in fifty ended in another state."}, "notes": ["A learned potential took the relaxation's first steps, and DFT finished it. No distortion of lower symmetry was looked for, except any that an order of spins or orbitals brings, so the crystal may be unstable against one.", "The hull is built from a list of measured and predicted phases of these elements, in the same method. Most of those were relaxed by a learned potential and then loosely by DFT, which in a few left the potential's cell as it was.", "The formation energy is relative to hcp Cd, hcp Zn and orthorhombic S₈.", "Our list of phases has no other structure of this formula, so none was compared.", "The relaxed crystal is itself among the listed phases, one from the Materials Project.", "The gap in r²SCAN is typically 20 to 30% too narrow, by our tests."], "structure": {"cell": {"a": 5.511}, "sites": [["Cd", "1a", 0, 0, 0], ["Zn", "3c", 0, 0.5, 0.5], ["S", "4e", 0.2625, 0.2625, 0.2625]], "relaxed_in": "r²SCAN", "before_relaxation": {"source": "a calculated one from the Materials Project", "space_group": "P-43m", "cell": {"a": 5.511}, "sites": [["Cd", "1a", 0, 0, 0], ["Zn", "3c", 0, 0.5, 0.5], ["S", "4e", 0.2627, 0.2627, 0.2627]]}}, "values": {"formation_energy_eV_per_atom": -0.921, "energy_above_hull_meV_per_atom": 18, "cohesive_energy_eV_per_atom": 3.08, "band_gap_eV": 2.29, "gap_is_direct": true, "least_direct_gap_eV": 2.29, "density_g_per_cm3": 4.33, "volume_Å3_per_atom": 20.93, "magnetic_order": "none", "dimensions_of_bonding": 3, "is_polar": false, "nearest_neighbours_Å": {"Zn–S": 2.35, "Cd–S": 2.51}, "neighbours": {"Cd": "4 S at 2.51 Å [CdS₄ tetrahedron]", "Zn": "4 S at 2.35 Å [ZnS₄ tetrahedron, angles 104 to 112°]", "S": "3 Zn at 2.35 Å and 1 Cd at 2.51 Å"}, "shortest_distances_of_other_pairs_Å": {"Cd–Zn": 3.9, "Zn–Zn": 3.9}, "lowest_mixture_of_other_formulas": [{"formula": "ZnS", "space_group": "F-43m", "share_of_atoms": 0.75, "formation_energy_eV_per_atom": -0.982, "structure_is_from": "the Materials Project"}, {"formula": "CdS", "space_group": "P6_3mc", "share_of_atoms": 0.25, "formation_energy_eV_per_atom": -0.81, "structure_is_from": "the Materials Project"}], "energy_above_that_mixture_meV_per_atom": 18}, "measured": ["Measured on Cd0.25Zn0.75S (alloy, P63mc): band gap 3.2 eV (film, optical absorption)."], "notes_on_the_results": {"notes": ["Through its 4 S, Cd shares corners with 12 Zn. Through its 4 S, Zn shares corners with 4 Cd and 8 Zn (Zn–S–Zn 112°).", "No moments survive from a start with parallel spins.", "The band gap is direct, at Γ."]}, "run_times": {"relaxation_and_ground_state": ["The learned potential PET-MAD, first guess at the structure, which DFT may not use (8 atoms): 11 s on 4 vCPUs (AMD EPYC).", "r²SCAN single point, 2 runs (8 atoms): 3 s (54 k-points, spin-polarised) and 7 s (256 k-points) on 4 vCPUs.", "r²SCAN relaxation (8 atoms, 54 k-points, 2 steps): 8 s on 4 vCPUs (Intel Xeon Platinum 8175M).", "r²SCAN single point with band energies, 2 runs (8 atoms, 54 k-points): 5 s (bands at 2 k-points) and 21 s (bands at 36 k-points) on 4 vCPUs.", "Together these used 3.7 vCPU-minutes."]}}